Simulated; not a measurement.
{"formula": "La8Sb3As3", "space_group": "C2", "property": "magnetic moments under pressure", "method": {"name": "r²SCAN+rVV10, from cells of slightly less and more volume with the shape and atoms relaxed, at 0 K", "program": "dft", "known_error": "In our tests of r²SCAN on three strongly magnetic metals, the net moment's fall with pressure was within 12% of the measured one in two of them, but three times too small in YFe₂, and in 29 crystals whose d ln m/d ln V was 1 or more, another meta-GGA found no magnetic order in half, and typically differed by a factor of two in the rest."}, "notes": ["The values leave out spin–orbit coupling."], "caution": "The crystal's structure or ground state is in some doubt; see the notes after the results.", "structure": {"cell": {"a": 13.325, "b": 9.422, "c": 9.38, "beta": 134.36}, "sites": [["La", "4c", 0.0749, 0, 0.3993], ["La", "4c", 0.0791, 0.6231, 0.271], ["La", "4c", 0.1681, 0.3811, 0.7251], ["La", "4c", 0.187, 0.2344, 0.1276], ["Sb", "2a", 0, 0.9252, 0], ["Sb", "4c", 0.2455, 0.5601, 0.1143], ["As", "2b", 0, 0.694, 0.5], ["As", "4c", 0.1224, 0.3095, 0.3682]], "relaxed_in": "r²SCAN+rVV10", "starting_structure": "a guess, made by putting other elements into another crystal's structure, and relaxing or resizing it with learned potentials"}, "values": {"log_moment_slope_with_log_volume": 13.0, "hydrostatic_bulk_modulus_GPa": 58.9}, "ground_state": {"method": "r²SCAN+rVV10", "program": "dft", "energy_above_hull_meV_per_atom": 42, "magnetic_order": "ferromagnetic", "kind_of_order_is_decided_in_this_method": false}, "notes_on_the_results": {"notes": ["With 2% less and more volume (steps of 0.02 in ln V), and the shape and atoms relaxed, in the same magnetic order, the pressure changes by +1.23 and −1.13 GPa, which is a bulk modulus of 58.9 GPa. Each 1% of volume changes a by 0.31%, b by 0.33% and c by 0.27%, and the angles too.", "The integral of the spin density's size, which is 0.10 μB per atom, changes by −27.26% when squeezed and by +24.77% when stretched, so d ln m/d ln V is 13.01. The net moment changes by −0.355 and +0.320 μB per formula unit.", "The remaining notes are on the crystal's structure and ground state.", "The magnetic order is undecided, since the lowest states are too close to rank with confidence. DFT often gives a metal weak moments that the real one lacks, so this one's may not be real."]}, "run_times": {"this_property": ["r²SCAN+rVV10 relaxation in a fixed cell, 9 runs (14 atoms, 6×6×6 k-mesh, spin-polarised): from 5.5 min to 11 min (both of those: 4 steps) on 16 vCPUs, summing to 76 min."]}}